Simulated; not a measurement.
{"material": "Nb(110) on TiSi₂(111) (C49 structure)", "family": "metal films on ceramics with which they would react", "design": {"metal": "Nb(110)", "substrate": "C49-TiSi2(111)"}, "interface": "Nb(110) on TiSi₂(111) (C49 structure)", "metal_structure": "bcc", "model": "A clean film on a clean face, at 0 K. It is strained to a common cell with at least six of its atoms to a layer, and never to a smaller one or a multiple of that, even where the two lattices match, so it usually meets the face at many different sites. The work of adhesion is the work to part them, or twice the metal's surface energy if that is less. The contact angle follows from it by the Young–Dupré equation.", "method": "r²SCAN+rVV10 with PAW at 450 eV, in the DFT code. The learned potential PET-MAD searched for the face's reconstruction and the film's placing, and DFT relaxed the lowest that it found, with the ceramic's lower half held and the film's outer layers rigid. There is no dipole correction. Each material's crystal and surface energy, and an insulator's band edges, were calculated once beforehand, and aren't among this design's timed runs.", "check_against_measurements": {"summary": "This method failed its check. On 45 pairs that would react, changes in the work of adhesion were 1.3 J/m² from those of liquid drops, mostly read at second hand, where 0.45 was allowed and predicting none gives 0.94. Under half of the large changes had the right sign. The drops' works were divided by 0.78, for temperature. A real drop lies on the products of its reaction, while this film lies on the unreacted crystal. The angle was not scored, and the height and any barrier are unchecked.", "properties": {}}, "work_of_adhesion_J_per_m2": 3.85, "work_to_part_J_per_m2": 3.85, "work_to_part_before_sides_relax_J_per_m2": 4.53, "work_to_part_by_PET_MAD_J_per_m2": 3.51, "given_back_as_sides_relax_J_per_m2": {"film": 0.25, "ceramic": 0.43}, "contact_angle_degrees": 56, "metal_surface_energy_J_per_m2": 2.48, "ceramic_surface_energy_mean_of_both_faces_J_per_m2": 1.95, "first_layer_above_highest_ceramic_atom_angstrom": 1.51, "first_layer_to_nearest_ceramic_atom": {"Nb–Si": {"least_angstrom": 2.42, "mean_angstrom": 2.6, "film_atoms": 9, "film_atoms_near_the_least": 8, "near_means_within_angstrom": 0.35}, "Nb–Ti": {"least_angstrom": 2.79, "mean_angstrom": 3.37, "film_atoms": 9, "film_atoms_near_the_least": 2, "near_means_within_angstrom": 0.35}}, "in_the_top_angstrom_of_a_cell_of_the_bare_face": "3 Si and 1 Ti", "area_angstrom2": 68.6, "film_principal_strains": [0.0322, -0.0381], "angle_as_laid_between_film_shortest_in_plane_bond_and_face_shortest_repeat_degrees": 51.5, "k_mesh": [4, 3, 1], "crystals": ["TiSi₂ is indexed in Cmcm, with a = 3.521 Å, b = 13.469 Å, c = 3.562 Å, as DFT relaxed it. It started from the Materials Project's entry mp-1077503, which PET-MAD relaxed first."], "structure_relaxed_by_PET_MAD": {"cell_angstrom": [[-6.961, 0.0, 0.0], [-1.781, -9.859, 0.0], [0.0, 0.0, 29.043]], "elements": ["Si", "Si", "Ti", "Ti", "Ti", "Ti", "Si", "Si", "Si", "Si", "Si", "Si", "Si", "Si", "Ti", "Ti", "Ti", "Ti", "Si", "Si", "Si", "Si", "Si", "Si", "Si", "Si", "Ti", "Ti", "Ti", "Ti", "Si", "Si", "Si", "Si", "Si", "Si", "Si", "Si", "Ti", "Ti", "Ti", "Ti", "Si", "Si", "Si", "Si", "Si", "Si", "Nb", "Nb", "Nb", "Nb", "Nb", "Nb", "Nb", "Nb", "Nb", "Nb", "Nb", "Nb", "Nb", "Nb", "Nb", "Nb", "Nb", "Nb", "Nb", "Nb", "Nb", "Nb", "Nb", "Nb", "Nb", "Nb", "Nb", "Nb", "Nb", "Nb", "Nb", "Nb", "Nb", "Nb", "Nb", "Nb"], "positions_angstrom": [[-7.189, -1.939, 5.5], [-8.08, -6.868, 5.5], [-1.224, -4.316, 5.846], [-2.115, -9.245, 5.846], [-4.807, -1.156, 6.572], [-5.698, -6.085, 6.572], [-5.683, -3.538, 6.356], [-6.574, -8.467, 6.356], [-2.384, -0.308, 7.154], [-3.274, -5.237, 7.154], [-2.83, -2.762, 7.19], [-3.721, -7.691, 7.19], [-7.198, -4.496, 8.098], [-8.089, -9.425, 8.098], [-0.412, -1.949, 8.179], [-1.303, -6.878, 8.179], [-4.742, -3.685, 8.912], [-5.633, -8.614, 8.912], [-4.794, -1.136, 9.05], [-5.685, -6.065, 9.05], [-2.362, -2.85, 9.744], [-3.253, -7.779, 9.744], [-1.926, -0.384, 9.746], [-2.817, -5.313, 9.746], [-6.378, -2.123, 10.517], [-7.293, -7.046, 10.548], [-7.421, -4.473, 10.616], [-8.297, -9.412, 10.684], [-3.85, -1.302, 11.398], [-4.694, -6.274, 11.428], [-4.776, -3.675, 11.422], [-5.817, -8.617, 11.536], [-1.469, -0.484, 12.179], [-2.342, -5.402, 12.257], [-1.936, -2.957, 12.153], [-2.835, -7.888, 12.252], [-6.284, -4.805, 12.779], [-7.402, -9.538, 13.185], [-6.535, -2.181, 13.039], [-7.411, -7.026, 13.157], [-3.808, -3.733, 13.779], [-4.746, -8.96, 13.802], [-4.451, -1.294, 14.284], [-4.836, -6.283, 14.348], [0.722, -4.101, 14.888], [-2.368, -8.212, 14.587], [-1.85, -1.732, 14.328], [-1.922, -5.352, 14.656], [-5.718, -2.33, 16.467], [-8.342, -3.492, 16.388], [-6.48, -5.887, 16.586], [-10.904, -4.735, 16.416], [-8.918, -6.866, 16.672], [-6.988, -9.035, 16.026], [-11.425, -7.936, 16.417], [-9.499, -10.134, 16.309], [-10.175, -1.314, 16.478], [-5.474, -0.786, 18.767], [-8.005, -1.904, 18.798], [-6.098, -4.089, 18.843], [-10.552, -3.007, 18.842], [-8.613, -5.161, 18.873], [-6.684, -7.462, 18.834], [-11.152, -6.305, 18.836], [-9.202, -8.551, 18.835], [-11.705, -9.577, 18.824], [-5.791, -2.468, 21.213], [-8.309, -3.563, 21.213], [-6.385, -5.754, 21.213], [-10.827, -4.658, 21.213], [-8.903, -6.849, 21.213], [-6.978, -9.04, 21.213], [-11.421, -7.944, 21.213], [-9.497, -10.135, 21.213], [-10.234, -1.372, 21.213], [-5.494, -0.824, 23.543], [-8.012, -1.92, 23.543], [-6.088, -4.11, 23.543], [-10.53, -3.015, 23.543], [-8.606, -5.206, 23.543], [-6.682, -7.397, 23.543], [-11.124, -6.301, 23.543], [-9.2, -8.492, 23.543], [-11.718, -9.588, 23.543]]}, "structure_relaxed_by_DFT": {"cell_angstrom": [[-6.961, 0.0, 0.0], [-1.781, -9.859, 0.0], [0.0, 0.0, 29.043]], "elements": ["Si", "Si", "Ti", "Ti", "Ti", "Ti", "Si", "Si", "Si", "Si", "Si", "Si", "Si", "Si", "Ti", "Ti", "Ti", "Ti", "Si", "Si", "Si", "Si", "Si", "Si", "Si", "Si", "Ti", "Ti", "Ti", "Ti", "Si", "Si", "Si", "Si", "Si", "Si", "Si", "Si", "Ti", "Ti", "Ti", "Ti", "Si", "Si", "Si", "Si", "Si", "Si", "Nb", "Nb", "Nb", "Nb", "Nb", "Nb", "Nb", "Nb", "Nb", "Nb", "Nb", "Nb", "Nb", "Nb", "Nb", "Nb", "Nb", "Nb", "Nb", "Nb", "Nb", "Nb", "Nb", "Nb", "Nb", "Nb", "Nb", "Nb", "Nb", "Nb", "Nb", "Nb", "Nb", "Nb", "Nb", "Nb"], "positions_angstrom": [[-7.189, -1.939, 5.5], [-8.08, -6.868, 5.5], [-1.224, -4.316, 5.846], [-2.115, -9.245, 5.846], [-4.807, -1.156, 6.572], [-5.698, -6.085, 6.572], [-5.683, -3.538, 6.356], [-6.574, -8.467, 6.356], [-2.384, -0.308, 7.154], [-3.274, -5.237, 7.154], [-2.83, -2.762, 7.19], [-3.721, -7.691, 7.19], [-7.198, -4.496, 8.098], [-8.089, -9.425, 8.098], [-0.412, -1.949, 8.179], [-1.303, -6.878, 8.179], [-4.742, -3.685, 8.912], [-5.633, -8.614, 8.912], [-4.794, -1.136, 9.05], [-5.685, -6.065, 9.05], [-2.362, -2.85, 9.744], [-3.253, -7.779, 9.744], [-1.926, -0.384, 9.746], [-2.817, -5.313, 9.746], [-6.369, -2.121, 10.531], [-7.28, -7.052, 10.559], [-7.409, -4.485, 10.615], [-8.286, -9.42, 10.683], [-3.844, -1.3, 11.427], [-4.7, -6.277, 11.439], [-4.796, -3.674, 11.437], [-5.81, -8.618, 11.552], [-1.443, -0.488, 12.178], [-2.329, -5.418, 12.265], [-1.913, -2.976, 12.156], [-2.824, -7.898, 12.259], [-6.306, -4.804, 12.804], [-7.389, -9.545, 13.184], [-6.526, -2.18, 13.06], [-7.412, -7.045, 13.176], [-3.795, -3.744, 13.791], [-4.731, -9.004, 13.828], [-4.438, -1.302, 14.272], [-4.864, -6.29, 14.317], [0.764, -4.106, 14.91], [-2.352, -8.235, 14.596], [-1.898, -1.741, 14.292], [-1.914, -5.359, 14.661], [-5.72, -2.325, 16.482], [-8.326, -3.507, 16.391], [-6.48, -5.903, 16.576], [-10.904, -4.753, 16.405], [-8.917, -6.873, 16.666], [-6.972, -9.056, 16.058], [-11.418, -7.944, 16.397], [-9.492, -10.159, 16.315], [-10.175, -1.33, 16.473], [-5.466, -0.81, 18.769], [-8.006, -1.921, 18.761], [-6.1, -4.096, 18.837], [-10.535, -3.024, 18.825], [-8.624, -5.173, 18.863], [-6.687, -7.45, 18.814], [-11.154, -6.318, 18.81], [-9.19, -8.553, 18.812], [-11.704, -9.589, 18.809], [-5.79, -2.468, 21.14], [-8.308, -3.564, 21.14], [-6.384, -5.754, 21.14], [-10.827, -4.659, 21.14], [-8.902, -6.85, 21.14], [-6.978, -9.041, 21.14], [-11.42, -7.945, 21.14], [-9.496, -10.136, 21.14], [-10.233, -1.373, 21.14], [-5.493, -0.825, 23.47], [-8.012, -1.92, 23.47], [-6.087, -4.111, 23.47], [-10.53, -3.016, 23.47], [-8.605, -5.207, 23.47], [-6.681, -7.398, 23.47], [-11.124, -6.302, 23.47], [-9.199, -8.493, 23.47], [-11.717, -9.588, 23.47]]}, "notes_on_the_results": {"warnings": ["The ceramic's top, from which the height is taken, is at its highest Si, and 0.34 Å above the bare face's. Of the atoms in its outer 1 Å, 4 of 6 Si have risen by 0.10 to 0.34 Å and 1 of 6 Si has sunk by 0.27 Å. The rest have kept their heights within 0.1 Å.", "Relaxed from where they part, the two sides would give 4.00 J/m². The work to part is less, since a side lies lower when it's relaxed as it was first made.", "By PET-MAD's energies of known phases, these two would react, by 0.46 eV an atom. This is their contact before any new phase has grown."]}, "run_times": ["search of a film's placings with PET-MAD (84 atoms): 79 s on 16 vCPUs (AMD EPYC).", "r²SCAN+rVV10 relaxation of a slab, 5 runs (36 to 84 atoms): 54 to 282 s each on 16 vCPUs (AMD EPYC, Intel Xeon)."]}